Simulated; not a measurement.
{"material": "amorphous SiO₂/largely crystalline HfO₂ with an oxide layer of 50% Sn and 50% Sr", "family": "dipole layers between amorphous silica and largely crystalline hafnia", "design": {"dopant": "Sr", "codopant": "Sn", "share": 50}, "added_cations_1e14_per_cm2": {"Sn": 3.63, "Sr": 3.63}, "method": "Learned potentials made this structure. NEP89 quenched the two films, and PET-MAD relaxed them, and then, with every mass set to 25 u, melted the middle of the stack at 5000 K, held it at 3200 K for 4.5 ps, cooled it to 1400 K in 9 ps and then to 100 K, and relaxed it. r²SCAN at 500 eV (PAW, Γ point, dipole correction) then relaxed it for up to 12 steps, towards 0.12 eV/Å. Atoms tagged 0 stayed where the potentials put them, and those tagged 2 moved as one body. The undoped stacks' and crystalline oxides' values were calculated beforehand in the DFT code, with the same PAW files. A threshold shift is the vacuum step of a blank, which is the same stack with a layer of HfO₂, less this stack's.", "check_against_measurements": "This method missed its check: for six elements, differences between mean shifts were 0.32 V off, where 0.25 was allowed and predicting no change gives 0.44. That supports a large change's direction, and not its size. The other quantities are unchecked. No measured shift was compared for Sn. Measured with Sr alone, in other stacks: the most negative of five caps of unknown dose (Kirsch et al., Applied Physics Letters, 2008), whose shifts were 0.25 to 0.6 V in size (Sivasubramani et al., VLSI Symposium 2007).", "limits": "There is no silicon channel, gate metal or fixed charge, and the layer was put at the interface by hand. The potentials have no explicit long-range electrostatics. PET-MAD's energies favour large dipoles more than r²SCAN's do, so it probably exaggerates differences between layers. The slab's free faces can set its gap. The melt's height is fixed by an assumed volume for each oxide, which the added thickness mostly repeats.", "note": "This is one small glass. Its step scatters from glass to glass by 0.6 to 1.2 V, depending on the layer, so only the mean of many is a prediction. A state's shares are as the DFT code divides it among the atoms, and another division would give other shares.", "zero_of_the_shifts": "The blank only adds HfO₂ to HfO₂, which should shift nothing, yet its vacuum step lies 0.26 ± 0.05 V from that of the stack with no layer, for an unknown cause. So the zero of these shifts is unsure by about that much, and those from the blank were mostly more negative than the measured ones.", "threshold_shift_of_all_cells_V": {"mean": -0.624, "standard_error": 0.077, "cells": 123, "mean_from_the_stack_with_no_layer": -0.378}, "r2SCAN": {"vacuum_step_hafnia_less_silica_eV": -0.94, "slab_gap_eV": 2.388, "highest_filled_state_shares": {"Si": 0.02, "O": 0.94, "Hf": 0.04, "Sn": 0.0, "Sr": 0.01}, "lowest_empty_state_shares": {"Si": 0.03, "O": 0.58, "Hf": 0.04, "Sn": 0.35, "Sr": 0.01}, "threshold_shift_V": -0.973, "largest_force_left_eV_per_angstrom": 0.096, "dopants": {"Sn": {"effective_coordination_number": 4.59, "oxygen_bond_angstrom": 1.995, "share_of_its_oxygens_on_Si": 0.59, "share_of_its_oxygens_on_Hf": 0.53}, "Sr": {"effective_coordination_number": 5.83, "oxygen_bond_angstrom": 2.574, "share_of_its_oxygens_on_Si": 0.4, "share_of_its_oxygens_on_Hf": 0.76}}, "Si_O_Si_bridges": 39, "oxygens_on_one_Si": 18, "O_O_bonds": 0}, "structure_from_the_learned_potentials": {"cell_angstrom": [10.5, 10.5, 29.0], "elements": "Si Si O O O O Si Si O Si Si Si O O Si O O O O O Si Si Si O Si Si O O Si Si O Si O O O O O Si Si O O O O O O O O O O O Si O Si O O O Si O O O Si O O O O O O O O Si Si O O O O O O O O Hf Hf O Hf Hf O O Hf O O Hf Hf O O O Hf O O O O O O O Hf O O Hf Hf Hf Hf O O Hf Hf O O O Hf Hf O O O O O O Hf O O Hf Hf O O O O Hf O O Hf O O O Hf O Hf O O Sn O Sr Sr Sn O O O O O O Sr O Sn O Sn O Sr O", "tags": "01010001011101111101010101100000111011110001101110110101101000011001101012222211222222211221121212121111111222211221222111212212121221111122111111111111111111111111", "positions_angstrom": [[0.085, 1.847, 6.184], [1.228, 8.38, 9.277], [5.733, 1.923, 8.847], [0.326, 4.283, 13.908], [9.48, 2.924, 5.553], [9.494, 8.159, 6.124], [8.336, 3.964, 6.18], [2.326, 9.807, 11.888], [6.788, 7.422, 5.894], [2.591, 4.405, 10.334], [6.849, 1.767, 10.006], [5.142, 10.113, 13.097], [6.843, 3.628, 5.605], [10.248, 1.882, 14.586], [4.803, 6.607, 10.794], [1.437, 0.633, 12.295], [6.075, 5.588, 10.872], [6.744, 9.399, 12.781], [8.656, 5.58, 6.076], [8.021, 8.425, 10.61], [0.212, 9.227, 6.475], [1.3, 4.869, 12.772], [4.4, 2.756, 8.452], [1.26, 4.891, 9.526], [8.275, 7.118, 6.556], [8.828, 7.374, 9.636], [1.925, 9.318, 10.396], [4.267, 8.167, 5.113], [3.259, 9.254, 5.863], [3.869, 7.798, 8.231], [1.657, 8.867, 5.752], [5.261, 3.991, 5.866], [4.794, 3.804, 16.01], [8.963, 5.776, 9.889], [5.753, 4.418, 13.278], [4.216, 2.88, 5.241], [3.91, 10.139, 11.956], [6.32, 0.798, 16.576], [6.66, 4.442, 11.922], [3.5, 3.252, 9.684], [1.594, 2.156, 5.635], [10.28, 0.24, 5.988], [2.362, 7.375, 8.659], [4.817, 7.697, 9.56], [1.91, 8.663, 13.007], [8.092, 7.309, 8.176], [8.282, 1.631, 9.25], [6.71, 9.729, 16.088], [6.704, 3.0, 11.077], [3.715, 9.208, 7.434], [10.294, 4.959, 10.297], [8.851, 0.341, 11.632], [5.203, 6.975, 5.792], [0.238, 5.565, 11.749], [8.313, 3.641, 7.76], [5.495, 1.08, 13.495], [7.602, 9.807, 11.396], [0.012, 2.103, 7.786], [10.412, 7.7, 9.904], [4.516, 6.73, 7.232], [3.172, 1.799, 5.912], [5.078, 5.465, 5.166], [3.427, 1.845, 7.523], [3.478, 5.699, 10.581], [9.838, 3.426, 10.033], [3.462, 0.288, 5.356], [4.916, 3.97, 7.478], [7.432, 1.753, 15.956], [6.566, 0.263, 10.604], [9.313, 2.744, 8.654], [0.951, 1.519, 15.759], [0.502, 9.185, 8.094], [8.19, 4.817, 12.321], [4.436, 3.886, 22.074], [1.959, 2.131, 23.832], [4.768, 5.636, 23.886], [10.018, 2.128, 23.887], [1.959, 5.633, 23.833], [7.982, 4.325, 15.165], [4.568, 5.593, 18.443], [3.325, 9.132, 22.359], [7.208, 9.134, 23.831], [5.913, 7.382, 23.461], [0.662, 3.878, 23.462], [4.436, 0.384, 22.075], [1.908, 7.383, 21.874], [0.661, 7.379, 23.461], [9.518, 8.758, 16.209], [9.493, 9.446, 13.767], [0.664, 0.379, 23.462], [8.576, 9.132, 22.359], [7.932, 2.104, 20.286], [3.199, 5.67, 20.263], [9.688, 0.38, 22.074], [1.923, 4.136, 19.649], [7.158, 7.379, 21.874], [0.027, 1.826, 17.046], [1.959, 9.131, 23.832], [8.619, 7.07, 18.339], [7.21, 5.634, 23.834], [5.21, 3.533, 18.773], [8.372, 5.413, 20.254], [6.959, 3.831, 19.77], [4.703, 1.018, 16.347], [6.216, 8.922, 19.145], [9.656, 5.185, 18.61], [8.906, 3.011, 16.451], [3.325, 5.635, 22.359], [5.911, 0.382, 23.462], [4.767, 9.132, 23.886], [7.206, 2.131, 23.831], [0.682, 8.604, 14.877], [6.029, 5.254, 15.354], [10.019, 5.63, 23.884], [1.908, 3.882, 21.876], [10.352, 6.862, 14.433], [8.575, 2.129, 22.36], [8.576, 5.63, 22.359], [4.765, 2.135, 23.887], [3.228, 9.107, 20.334], [8.887, 0.195, 18.472], [5.895, 5.752, 19.942], [9.686, 3.878, 22.075], [6.043, 6.085, 17.223], [3.325, 2.134, 22.359], [7.158, 0.381, 21.875], [6.275, 0.991, 18.2], [5.91, 3.883, 23.463], [3.897, 2.624, 17.43], [7.156, 3.883, 21.876], [2.297, 2.439, 15.845], [1.908, 0.384, 21.874], [9.686, 7.381, 22.072], [7.152, 7.329, 19.76], [2.898, 4.458, 17.841], [0.087, 3.528, 19.422], [7.297, 0.168, 19.671], [1.288, 10.482, 15.417], [4.437, 7.384, 22.073], [10.018, 9.129, 23.886], [9.521, 8.86, 18.214], [0.874, 6.014, 19.128], [2.208, 7.624, 19.684], [0.844, 8.945, 18.83], [3.441, 7.23, 18.172], [7.916, 8.754, 14.839], [4.629, 7.424, 12.149], [1.749, 5.351, 15.895], [4.415, 8.787, 16.703], [9.074, 5.467, 13.955], [4.604, 6.534, 15.085], [4.551, 9.149, 14.259], [2.46, 5.714, 13.484], [8.071, 3.782, 18.097], [10.111, 4.692, 16.739], [8.523, 8.968, 20.26], [4.011, 2.743, 13.827], [2.724, 2.291, 19.227], [3.504, 7.456, 13.764], [7.52, 6.86, 14.538], [10.128, 0.679, 13.041], [2.326, 7.772, 15.511], [0.621, 0.999, 19.54], [2.12, 3.789, 11.812]]}, "structure_after_r2SCAN": {"cell_angstrom": [10.5, 10.5, 29.0], "elements": "Si Si O O O O Si Si O Si Si Si O O Si O O O O O Si Si Si O Si Si O O Si Si O Si O O O O O Si Si O O O O O O O O O O O Si O Si O O O Si O O O Si O O O O O O O O Si Si O O O O O O O O Hf Hf O Hf Hf O O Hf O O Hf Hf O O O Hf O O O O O O O Hf O O Hf Hf Hf Hf O O Hf Hf O O O Hf Hf O O O O O O Hf O O Hf Hf O O O O Hf O O Hf O O O Hf O Hf O O Sn O Sr Sr Sn O O O O O O Sr O Sn O Sn O Sr O", "tags": "01010001011101111101010101100000111011110001101110110101101000011001101012222211222222211221121212121111111222211221222111212212121221111122111111111111111111111111", "positions_angstrom": [[0.085, 1.847, 6.184], [1.209, 8.348, 9.269], [5.733, 1.923, 8.847], [0.326, 3.843, 13.78], [9.48, 2.924, 5.553], [9.494, 8.159, 6.124], [8.336, 3.964, 6.18], [2.314, 9.528, 11.96], [6.788, 7.422, 5.894], [2.55, 4.358, 10.297], [6.857, 1.659, 9.972], [5.09, 9.835, 13.227], [6.843, 3.628, 5.605], [10.175, 1.504, 14.598], [4.8, 6.474, 10.777], [1.386, 0.314, 12.401], [6.029, 5.393, 10.839], [6.624, 9.201, 12.735], [8.656, 5.58, 6.076], [7.968, 8.304, 10.626], [0.212, 9.227, 6.475], [1.283, 4.635, 12.765], [4.4, 2.756, 8.452], [1.223, 4.866, 9.498], [8.275, 7.118, 6.556], [8.811, 7.321, 9.639], [1.927, 9.215, 10.421], [4.267, 8.167, 5.113], [3.259, 9.254, 5.863], [3.869, 7.798, 8.231], [1.657, 8.867, 5.752], [5.261, 3.991, 5.866], [4.73, 3.357, 15.998], [8.954, 5.732, 9.912], [5.729, 4.165, 13.252], [4.216, 2.88, 5.241], [3.877, 9.904, 12.068], [6.378, 0.123, 16.597], [6.639, 4.265, 11.899], [3.501, 3.233, 9.673], [1.594, 2.156, 5.635], [10.28, 0.24, 5.988], [2.362, 7.375, 8.659], [4.805, 7.614, 9.579], [1.923, 8.274, 12.967], [8.092, 7.309, 8.176], [8.297, 1.59, 9.226], [6.75, 9.07, 16.086], [6.68, 2.819, 11.102], [3.715, 9.208, 7.434], [10.281, 4.911, 10.315], [8.736, 0.183, 11.725], [5.203, 6.975, 5.792], [0.254, 5.443, 11.786], [8.313, 3.641, 7.76], [5.38, 0.807, 13.674], [7.487, 9.666, 11.403], [0.012, 2.103, 7.786], [10.392, 7.662, 9.888], [4.516, 6.73, 7.232], [3.172, 1.799, 5.912], [5.078, 5.465, 5.166], [3.427, 1.845, 7.523], [3.419, 5.654, 10.577], [9.828, 3.383, 10.047], [3.462, 0.288, 5.356], [4.916, 3.97, 7.478], [7.446, 1.07, 15.89], [6.552, 0.149, 10.524], [9.313, 2.744, 8.654], [0.915, 1.014, 15.692], [0.502, 9.185, 8.094], [8.171, 4.625, 12.293], [4.5, 2.93, 22.019], [2.023, 1.175, 23.776], [4.832, 4.68, 23.83], [10.082, 1.173, 23.831], [2.024, 4.677, 23.777], [7.949, 3.755, 15.118], [4.613, 4.712, 18.386], [3.39, 8.177, 22.304], [7.272, 8.178, 23.775], [5.977, 6.426, 23.405], [0.726, 2.922, 23.406], [4.5, -0.572, 22.02], [1.972, 6.428, 21.818], [0.725, 6.424, 23.405], [9.596, 8.174, 16.201], [9.455, 8.941, 13.689], [0.728, -0.577, 23.406], [8.64, 8.176, 22.303], [8.02, 1.193, 20.243], [3.289, 4.764, 20.199], [9.752, -0.576, 22.018], [1.952, 3.26, 19.613], [7.222, 6.423, 21.818], [0.026, 1.173, 17.017], [2.023, 8.175, 23.776], [8.71, 6.168, 18.269], [7.274, 4.679, 23.778], [5.251, 2.674, 18.627], [8.405, 4.492, 20.199], [6.997, 2.896, 19.703], [4.764, 0.322, 16.465], [6.302, 8.04, 19.059], [9.708, 4.303, 18.594], [8.91, 2.352, 16.31], [3.389, 4.679, 22.304], [5.975, -0.574, 23.406], [4.832, 8.176, 23.83], [7.27, 1.175, 23.775], [0.727, 8.087, 14.796], [6.032, 4.76, 15.36], [10.083, 4.674, 23.828], [1.972, 2.926, 21.82], [10.383, 6.335, 14.452], [8.639, 1.173, 22.304], [8.64, 4.674, 22.303], [4.83, 1.18, 23.832], [3.342, 8.162, 20.269], [9.051, -0.71, 18.518], [5.942, 4.815, 19.895], [9.75, 2.922, 22.02], [6.098, 5.49, 17.291], [3.39, 1.178, 22.303], [7.222, -0.574, 21.819], [6.483, 0.186, 18.21], [5.975, 2.928, 23.407], [3.818, 1.908, 17.297], [7.22, 2.928, 21.82], [2.296, 1.864, 15.728], [1.972, -0.572, 21.819], [9.751, 6.425, 22.016], [7.192, 6.391, 19.647], [2.854, 3.68, 17.819], [0.126, 2.651, 19.392], [7.415, -0.745, 19.644], [1.162, 10.016, 15.181], [4.501, 6.428, 22.017], [10.082, 8.174, 23.83], [9.618, 7.953, 18.217], [0.914, 5.133, 19.151], [2.274, 6.712, 19.636], [0.946, 8.056, 18.776], [3.409, 6.31, 18.049], [8.017, 8.21, 14.88], [4.678, 7.196, 12.189], [1.808, 4.911, 16.009], [4.584, 8.03, 16.901], [9.078, 4.956, 13.998], [4.7, 6.153, 15.117], [4.527, 8.809, 14.351], [2.477, 5.368, 13.558], [8.107, 2.965, 18.036], [10.151, 3.988, 16.671], [8.586, 7.995, 20.196], [3.902, 2.499, 13.61], [2.744, 1.437, 19.052], [3.581, 7.102, 13.813], [7.563, 6.345, 14.596], [10.069, 0.243, 13.095], [2.356, 7.354, 15.535], [0.672, 0.144, 19.475], [2.099, 3.647, 11.72]]}, "run_times": ["melt and quench of 2 cells with the learned potential PET-MAD, 64 runs (164 atoms): 2,154 to 6,388 s each on 4 vCPUs (AMD EPYC, Intel Xeon).", "r²SCAN relaxation, 127 runs (164 atoms): 113 to 1,072 s each on 16 vCPUs (AMD EPYC, Intel Xeon).", "HSE06 single point, 3 runs (164 atoms): 432 to 1,224 s each on 16 vCPUs (AMD EPYC, Intel Xeon)."]}